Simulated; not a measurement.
{"formula": "Ba2Sr6Ca3", "space_group": "R-3m", "property": "Bader charges", "method": {"name": "r²SCAN, with Bader's analysis of the density", "program": "our DFT code", "known_error": "In our tests on over 100 crystals, our DFT code's and VASP's mean charges of an element differed by 0.01 e in the median, and by about 0.3 e at most, in perchlorates, where our DFT code's match a calculation with all the electrons."}, "notes": ["Sites are numbered by element in the order of the structure's list, and are given only where an element's atoms differ by 0.05 e or more.", "A Bader charge is not an oxidation state: in a salt it's usually smaller, and in an alloy it also counts how the atoms share the space.", "Our own script averages the atoms' charges, and gives any maximum of the density on a bond between two like atoms of a non-metal or metalloid to those atoms."], "caution": "Some of these results are doubtful; see the notes after them.", "structure": {"cell": {"a": 4.263, "c": 114.671}, "sites": [["Ba", "6c", 0, 0, 0.453], ["Sr", "6c", 0, 0, 0.0874], ["Sr", "6c", 0, 0, 0.1819], ["Sr", "6c", 0, 0, 0.3624], ["Ca", "3a", 0, 0, 0], ["Ca", "6c", 0, 0, 0.2753]], "relaxed_in": "r²SCAN", "starting_structure": "a calculated one from the Alexandria database"}, "values": {"mean_charges_e": null}, "ground_state": {"method": "r²SCAN", "program": "our DFT code", "energy_above_hull_meV_per_atom": 27, "magnetic_order": "antiferromagnetic"}, "notes_on_the_results": {"notes": ["A run for this analysis departs from the ground state's: a moment differs by 0.20 μB. So one of the two isn't converged, or they are in different states. For that reason its figures, which follow, don't count as the crystal's values.", "Bader charges, in e, as each element's mean: Ba +0.27, Sr +0.26 and Ca −0.61.", "The density has maxima away from the nuclei, whose 0.28 electrons per formula unit belong to no atom.", "Where an element's atoms differ, their charges by site are: Sr1 +0.23, Sr2 +0.00, Sr3 +0.56, Ca1 −0.49 and Ca2 −0.67.", "The atoms' regions have mean volumes, in Å³, of: Ba 53.2, Sr 49.4 and Ca 64.2.", "The remaining notes are on the crystal's structure and ground state.", "DFT often gives a metal weak moments that the real one lacks, so this one's may not be real."]}, "run_times": {"this_property": ["Our DFT code, r²SCAN single point with Bader charges, 2 runs (22 atoms, 169 k-points, spin-polarised): 5.8 to 27 min each on 16 vCPUs (AMD EPYC)."]}}